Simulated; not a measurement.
{"formula": "KMo3O9", "space_group": "C2/m", "property": "relaxed structure and ground state", "method": {"name": "vdW-DF2", "program": "VASP 6.6.1", "in_general": "The crystal is relaxed with density functional theory in VASP, a plane-wave PAW code, using vdW-DF2, a nonlocal van der Waals functional, with spin. DFT starts from a learned potential's guess (PET-MAD or PET-OMat) where that lies near the starting structure, and from the starting structure too where the guess goes far. A few collinear magnetic orders are tried wherever a moment survives, and the relaxation keeps the starting symmetry unless such an order lowers it. All this is at 0 K, for perfectly ordered crystals, without zero-point energy, spin–orbit coupling or a Hubbard U. VASP gives the energies, forces and stresses, and our own optimiser moves the atoms and the cell, with the stress corrected for the finite cutoff."}, "structure": {"cell": {"a": 14.889, "b": 7.782, "c": 6.557, "beta": 92.94}, "sites": [["K", "4i", 0.1886, 0, 0.8347], ["Mo", "4i", 0.3716, 0, 0.3615], ["Mo", "8j", 0.0613, 0.2408, 0.2649], ["O", "4g", 0, 0.2406, 0], ["O", "4i", 0.0383, 0, 0.2968], ["O", "4i", 0.2707, 0, 0.4823], ["O", "4i", 0.3435, 0, 0.1019], ["O", "4i", 0.459, 0, 0.6988], ["O", "8j", 0.085, 0.2651, 0.5849], ["O", "8j", 0.1708, 0.2362, 0.1957]], "relaxed_in": "vdW-DF2", "starting_structure": "a measured one from the Crystallography Open Database", "before_relaxation": {"space_group": "C2/m", "cell": {"a": 14.299, "b": 7.737, "c": 6.394, "beta": 92.62}, "sites": [["K", "4i", 0.183, 0, 0.8351], ["Mo", "4i", 0.377, 0, 0.3594], ["Mo", "8j", 0.0601, 0.2396, 0.269], ["O", "4g", 0, 0.2415, 0], ["O", "4i", 0.0401, 0, 0.2951], ["O", "4i", 0.2739, 0, 0.4824], ["O", "4i", 0.3473, 0, 0.0967], ["O", "4i", 0.4615, 0, 0.6897], ["O", "8j", 0.0835, 0.2622, 0.5911], ["O", "8j", 0.1726, 0.2412, 0.2037]]}}, "values": {"volume_Å3_per_atom": 14.59, "density_g_per_cm3": 4.12, "formation_energy_eV_per_atom": -2.33, "band_gap_eV": 0.58, "least_direct_gap_eV": 0.6, "magnetic_order": "none"}, "measured": ["Measured at an unlisted temperature: a = 14.299 Å, b = 7.737 Å, c = 6.394 Å and β = 92.62° (Zeitschrift für Naturforschung B 32, 365, 1977; COD 7221173). The relaxed volume is 7.4% larger. In the measured cell, the relaxed fractional coordinates put every atom within 0.08 Å of its measured place."], "notes_on_the_results": {"notes": ["Relaxed KMo₃O₉: space group C2/m, 26 atoms in the primitive cell, 14.59 Å³ per atom, 4.12 g/cm³", "Neighbours: K has 9 O (8 at 2.67 to 3.02 and 1 at 3.44 Å) [2 more O at 3.59 Å]. Mo1 has 6 O (2 at 1.73, 2 at 1.96 and 2 at 2.51 to 2.57 Å, the nearest two 106° apart) [MoO₆ octahedron, uneven bonds, angles 71 to 106°]. Mo2 has 6 O (5 at 1.71 to 2.12 and 1 at 2.44 Å) [MoO₆ octahedron, uneven bonds, angles 73 to 101°]. O1 has 2 Mo at 1.92 Å (180° apart). O2 has 2 Mo at 1.92 Å (155° apart) and 1 K at 3.44 Å. O3 and O4 have 1 Mo at 1.73 Å and 1 K at 2.67 to 2.83 Å. O5 has 4 Mo (2 at 2.05, 1 at 2.51 and 1 at 2.57 Å, the nearest two 158° apart). O6 has 3 Mo (1 at 1.96, 1 at 2.12 and 1 at 2.44 Å, the nearest two 107° apart) and 1 K at 3.01 Å. O7 has 1 Mo at 1.71 Å and 2 K at 2.95 and 3.02 Å. The shortest Mo–Mo distance is 3.29 Å and K–Mo 3.95 Å.", "Formation energy: −2.330 eV per atom, from bcc K (space group Im-3m), bcc Mo (space group Im-3m) and O₂ molecules.", "Magnetism: no moments. No lower state came from starting with parallel or opposed spins.", "Band gap (vdW-DF2): 0.58 eV, indirect, from the zone-boundary point k = (0.5, 0.5, 0) to a point near k = (0.25, 0.5, −0.27). At their nearest, the two edges' k-points lie 0.28 Å⁻¹ apart. The least direct gap is 0.60 eV, at the zone-boundary point k = (0.5, 0.5, 0). Here k is in the reciprocal axes of the conventional cell."]}, "run_times": {"this_calculation": ["The learned potential PET-MAD, first guess at the structure, which DFT may not use (26 atoms): 11 s on 4 vCPUs (Intel Xeon).", "VASP, vdW-DF2 single point, 5 runs (26 atoms): from 98 s (30 k-points, light settings) to 5.1 min (64 k-points) on 32 vCPUs (AMD EPYC), summing to 14 min.", "The learned potential PET-OMat, finite-difference Hessian to precondition DFT's relaxation (26 atoms): 14 s on 4 vCPUs (AMD EPYC).", "VASP, vdW-DF2 relaxation (26 atoms, 30 k-points, 6 steps): 8.7 min on 32 vCPUs (AMD EPYC).", "VASP, vdW-DF2 single point with band energies (26 atoms, 50 k-points, bands at 164 k-points): 17 min on 32 vCPUs (AMD EPYC).", "Together these used 21 vCPU-hours."]}}